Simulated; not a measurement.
{"formula": "BaAl2O4", "space_group": "P2_12_12_1", "property": "electric field gradients and quadrupole couplings", "method": {"name": "r²SCAN", "program": "dft", "known_error": "In our tests on 74 crystals, 83 quadrupole couplings of various elements lay typically 10% from the measured ones, and within 25% four times in five, though small ones can be far off."}, "notes": ["The gradients are for atoms at rest. Vzz is the tensor's principal value of largest size. A coupling is the size of eQVzz/h, for the isotope's tabulated quadrupole moment Q (Stone, IAEA, INDC(NDS)-0833, 2021). A site's number counts its element's sites in the structure's order.", "The remaining notes are on the crystal's structure and ground state.", "The gap in r²SCAN is typically 20 to 30% too narrow, by our tests."], "caution": "Some of these results are doubtful; see the notes after them.", "structure": {"cell": {"a": 5.226, "b": 8.827, "c": 9.04}, "sites": [["Ba", "4a", 0.0042, 0.004, 0.2523], ["Al", "4a", 0.0122, 0.3086, 0.9183], ["Al", "4a", 0.0154, 0.6993, 0.9166], ["O", "4a", 0.0705, 0.5038, 0.9209], ["O", "4a", 0.1416, 0.7634, 0.7482], ["O", "4a", 0.1826, 0.7734, 0.069], ["O", "4a", 0.1855, 0.775, 0.429]], "relaxed_in": "r²SCAN", "starting_structure": "a guess, made by putting other elements into another crystal's structure, and relaxing or resizing it with learned potentials"}, "values": {"sites": {"Ba": {"Vzz_1e21_V_per_m2": 10.4, "asymmetry": 0.82, "isotope": "137Ba", "quadrupole_coupling_size_MHz": 59.1, "highest_NQR_line_MHz": 32.7}, "Al1": {"Vzz_1e21_V_per_m2": 0.76, "asymmetry": 0.54, "Vzz_axis": "towards a neighbouring O", "isotope": "27Al", "quadrupole_coupling_size_MHz": 2.7, "highest_NQR_line_MHz": 0.77}, "Al2": {"Vzz_1e21_V_per_m2": 0.59, "asymmetry": 0.17, "Vzz_axis": "towards a neighbouring O", "isotope": "27Al", "quadrupole_coupling_size_MHz": 2.11, "highest_NQR_line_MHz": 0.628}, "O1": {"Vzz_1e21_V_per_m2": 2.67, "asymmetry": 0.26, "isotope": "17O", "quadrupole_coupling_size_MHz": 1.65, "highest_NQR_line_MHz": 0.489}, "O2": {"Vzz_1e21_V_per_m2": 2.68, "asymmetry": 0.22, "isotope": "17O", "quadrupole_coupling_size_MHz": 1.66, "highest_NQR_line_MHz": 0.493}, "O3": {"Vzz_1e21_V_per_m2": 2.85, "asymmetry": 0.31, "isotope": "17O", "quadrupole_coupling_size_MHz": 1.76, "highest_NQR_line_MHz": 0.519}, "O4": {"Vzz_1e21_V_per_m2": 2.64, "asymmetry": 0.32, "isotope": "17O", "quadrupole_coupling_size_MHz": 1.64, "highest_NQR_line_MHz": 0.482}}}, "ground_state": {"method": "r²SCAN", "program": "dft", "energy_above_hull_meV_per_atom": 0, "magnetic_order": "none"}, "notes_on_the_results": {"notes": ["By Löwdin's projections, Al1's p orbital along the axis of Vzz holds 0.41 electrons, and the two across it 0.42 each on average; Al2's p orbital along the axis of Vzz holds 0.41 electrons, and the two across it 0.42 each on average. These counts move charge from anions to cations, so they compare only between sites with like neighbours, and to about 0.03 electron. In our tests an imbalance of under 0.2 electron followed the gradient poorly.", "Where the asymmetry is near 1, Vzz's sign and axis say little.", "The remaining notes are on the crystal's structure and ground state.", "The crystal's relaxation began in space group P2_1 with 28 atoms in the primitive cell, and ended within 0.03 Å of the higher symmetry of space group P2_12_12_1."]}, "run_times": {"this_property": ["r²SCAN single point with electric field gradients (28 atoms, 90 k-points): 15 s on 16 vCPUs (AMD EPYC).", "r²SCAN single point (28 atoms, 90 k-points): 25 s on 16 vCPUs (AMD EPYC).", "Together these used 11 vCPU-minutes."]}}